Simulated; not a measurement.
{"formula": "Be2SeS", "space_group": "I-42d", "property": "point defect", "of": {"defect": "interstitial Se"}, "method": {"name": "HSE06 supercell at one k-point, with the atoms held where r²SCAN left them after a search in PBEsol, and corrected for its size", "program": "VASP 6.6.1, with our DFT code for the band gap and the permittivities, and pydefect 0.10.1 for the correction"}, "notes": ["VASP then ran HSE06 on six of the defect's structures and on the perfect cell, with the atoms held. Those are the states that were stable in r²SCAN or might become so, and the hybrid hasn't tested any other charge. The valence-band top is the perfect cell's highest level, moved by r²SCAN's step from its k-point to the true top, and the gap of 3.7 eV is HSE06's by our DFT code.", "Each charge's spin was chosen at a k-point that splits degenerate levels, and in PBEsol unless another came close there, so a higher one may be the true one. Only its likeliest places were calculated, so a lower one may have been missed. Only the nearest neighbours are listed, so longer bonds may be left out.", "The remaining notes are on the crystal's structure and ground state.", "The gap in r²SCAN is typically 20 to 30% too narrow, by our tests."], "caution": "Some of these results are doubtful; see the notes after them.", "structure": {"cell": {"a": 5.015, "c": 10.022}, "sites": [["Be", "8d", 0.268, 0.25, 0.125], ["Se", "4a", 0, 0, 0], ["S", "4b", 0, 0, 0.5]], "relaxed_in": "r²SCAN", "starting_structure": "a calculated one from the Alexandria database"}, "values": {"host_band_gap_eV": 3.7, "stable_charges": [2, 1, 0], "transition_levels": [{"charges": "+2/+1", "above_valence_band_eV": 0.64, "below_conduction_band_eV": 3.05}, {"charges": "+1/0", "above_valence_band_eV": 0.68, "below_conduction_band_eV": 3.01}]}, "ground_state": {"method": "r²SCAN", "program": "our DFT code", "energy_above_hull_meV_per_atom": 10, "magnetic_order": "none"}, "notes_on_the_results": {"notes": ["Charges from +2 to −2 were calculated, in a supercell of 64 atoms whose images lie 10.0 Å apart. There, at one mean-value k-point, away from Γ, VASP relaxed 23 defect structures with PBEsol, and then, with r²SCAN, the best at each charge that the defect held. A relaxation stops, often at its first step in the second functional, once it is predicted to gain under 4 meV more in the first or 8 meV in the second, and that gain is counted. One that runs out of steps may have up to 50 meV left. The size correction (after Kumagai and Oba) uses a static permittivity of 7.3.", "As the Fermi level rises through the gap, the defect's charge goes from +2 to +1, then 0. (+2/+1) lies 0.64 eV above the valence-band top and 3.05 eV below the conduction-band bottom. (+1/0) lies 0.68 eV above the valence-band top and 3.01 eV below the conduction-band bottom. No negative state was found to be stable in the gap (though the crossing (0/−2) lies only 0.01 eV inside the conduction band).", "Counting from the valence-band top, the study from r²SCAN's energies, in the same gap, has (+2/+1) at 0.65 eV; (+1/0) at 0.83 eV.", "At a charge of 0, it has 2 Be at 2.08 to 2.21 Å and 1 S at 2.16 Å, and one S atom has moved 1.2 Å away from it. At a charge of +1, with one unpaired electron and 47% of the atoms' spin on one Se, it has 2 Be at 2.11 to 2.26 Å and 1 S at 2.12 Å, and one S atom has moved 1.2 Å away from it. At a charge of +2, it has 1 Be at 2.08 Å and 2 Se at 2.36 Å, and one Be atom has moved 1.2 Å away from it.", "The charge +1 is stable by only 0.02 eV, which is within this method's error, so it may not be stable at all. HSE06 often makes so wide a gap too narrow, by a few tenths of an eV or, in the widest, by over 2 eV, so levels may lie further from one edge or both than is given, and one just inside the true gap may be missed."], "on_the_method": {"known_error": "This sort of defect wasn't checked systematically, but donors' levels deeper than 0.1 eV were 0.3 eV from measured ones on average, and anion vacancies' 0.5 eV."}}, "run_times": {"this_property": ["Our DFT code, r²SCAN single point (8 atoms, 75 k-points): 5 s on 4 vCPUs (Intel Xeon).", "Our DFT code, HSE06 single point with band energies (8 atoms, 75 k-points, bands at 1 k-point): 10 s on 16 vCPUs (AMD EPYC).", "Our DFT code, r²SCAN single point with band energies (8 atoms, 147 k-points, bands at 4 k-points): 6 s on 4 vCPUs (Intel Xeon).", "Our DFT code, r²SCAN DFPT Γ-point phonons, permittivity and Born charges with their ground state (8 atoms, 75 k-points, further k-points of its own for the field's response): 25 s on 4 vCPUs (AMD EPYC).", "pydefect, finite-size charge corrections, 31 runs: 2 to 4 s each on 4 vCPUs, summing to 75 s.", "Its runs, timed or not, include those on the perfect crystal, and the semilocal search for the defect's structures."]}}